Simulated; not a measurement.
{"material": "amorphous In₅₃Sn₄₇ oxide", "family": "amorphous oxide semiconductors", "design": {"base": "In", "second": "Sn", "second_percent": 47, "third": null, "third_percent": 0, "fourth": null, "fourth_percent": 0}, "nominal_atomic_percent": {"In": 19.38, "O": 63.44, "Sn": 17.18}, "method": "One cell of this glass, which learned potentials quenched from the melt and DFT then relaxed. One cell's values scatter about the glass's. Springs kept the hot anions from pairing. So fast a quench leaves more disorder than a real glass has, and the composition may really crystallise or unmix. VASP then calculated the cells in r²SCAN+rVV10 at one k-point, without spin. A cell counts as relaxed if no force is over 0.15 eV/Å. A learned potential proposes how the ions follow a strain or a field, and directions in which it slides are pinned. That can leave one cell's modulus a fifth too high. The moduli are Voigt's averages, an upper bound. Neighbours are counted within 1.32 times the cation's usual distance to its three nearest anions, and their means are over the cations. The mean bond length averages each kind of bond's median. The formation energy is from the elements' crystals and molecules, whose runs had their own cutoff and k-meshes, with no correction. The electrons' responses are plain r²SCAN's. ε∞ is from our DFT code, by perturbation theory on a 3×3×3 mesh, with the cells as VASP had relaxed them. The ions' part of κ is VASP's, with Born charges from a finite field at one k-point. The spectrum is VASP's, of independent electrons on a 3×3×3 mesh, with the empty bands raised by HSE06's shift. Tauc's line is fitted where α is 30,000 to 200,000 per cm, and no gap is given where it ends well below the cells' lowest transitions. The index is at 633 nm, from our DFT code's ε∞, with that spectrum's dispersion.", "check_against_measurements": {"summary": "Against measurements on dense films and bulk glasses of oxides and oxynitrides, this method's mean error, and its root-mean-square error in a change, were: density 1% low and 5% (45 cases); Young's modulus 18% low and 21% (29 cases); index 1% high and 3% (34 cases); dielectric constant κ 3% low and 37% (76 cases); Tauc gap 13% low and 23% (31 cases, and 1 with no value). Over amorphous materials of all sorts, they were 1% high and 2% for 50 bond lengths, and 1% high and 13% for 53 coordination numbers. No formation energy or thermal conductivity was compared. Those cases had ε∞ from VASP's finite field at one k-point, so the index and κ with our DFT code's ε∞ haven't been compared with measurements.", "properties": {"density": {"bar": "met", "least_change_taken_as_resolved": "12%"}, "Young's modulus": {"bar": "missed, with an error in a change of 21% (23% among films), against a bar of 11% and 64% for predicting no change", "least_change_taken_as_resolved": "26%"}, "refractive index": {"bar": "missed, with an error in a change of 4.1% among films, against a bar of 3.5% and 19% for predicting no change", "least_change_taken_as_resolved": "7%"}, "dielectric constant κ": {"bar": "missed, with an error in a change of 37% (45% among films), against a bar of 15% and 90% for predicting no change", "least_change_taken_as_resolved": "57%"}, "mean bond length": {"bar": "missed, with an error in a change of 2.7% among films, against a bar of 2% and 22% for predicting no change", "least_change_taken_as_resolved": "4%"}, "mean coordination number": {"bar": "missed, with an error in a change of 13% (15% among films), against a bar of 10% and 69% for predicting no change", "least_change_taken_as_resolved": "17%"}}}, "atoms_in_the_cell": {"In": 20, "O": 64, "Sn": 17}, "density_g_per_cm3": 6.798, "youngs_modulus_gpa": 118.522, "mean_coordination": 5.811, "mean_bond_length_angstrom": 2.121, "formation_energy_ev_per_atom": -1.761, "static_dielectric_constant": 17.272, "refractive_index": 2.191, "bulk_modulus_gpa": 114.674, "shear_modulus_gpa": 44.633, "electronic_dielectric_constant": 4.482, "hse06_gap_between_levels_at_gamma_ev": 2.052, "failures": [], "structure_from_the_learned_potential": {"cubic_cell_side_angstrom": 10.936, "positions_angstrom": {"In": [[4.499, 1.114, 8.328], [6.182, 3.393, 3.637], [5.028, 6.069, 1.089], [5.296, 9.687, 6.068], [8.573, 5.763, 4.269], [3.076, 4.818, 9.65], [2.564, 8.861, 2.895], [8.042, 8.074, 2.183], [8.272, 7.71, 7.476], [2.733, 1.134, 5.161], [10.891, 7.671, 5.203], [0.364, 2.468, 0.145], [9.492, 4.851, 7.644], [5.745, 2.243, 0.56], [1.832, 4.692, 4.595], [5.589, 0.088, 3.036], [9.922, 10.772, 7.743], [10.662, 9.539, 0.361], [1.173, 2.302, 7.845], [8.535, 1.222, 2.157]], "O": [[8.945, 6.01, 2.196], [9.095, 7.96, 4.036], [6.898, 0.462, 1.141], [5.732, 3.27, 5.702], [10.423, 1.637, 9.009], [9.277, 6.329, 6.136], [1.644, 3.297, 9.593], [6.112, 0.671, 7.111], [7.148, 5.707, 7.719], [0.867, 7.53, 3.171], [10.067, 2.38, 2.887], [10.669, 4.866, 4.075], [6.947, 5.421, 0.271], [3.661, 7.158, 2.343], [7.321, 3.259, 1.889], [4.823, 2.063, 2.406], [0.975, 0.279, 7.196], [7.046, 1.412, 4.02], [2.616, 0.357, 9.583], [5.244, 8.956, 10.86], [4.814, 4.269, 8.27], [8.242, 0.174, 9.216], [0.263, 9.229, 9.204], [10.681, 7.45, 0.409], [9.661, 10.647, 3.348], [8.664, 4.352, 9.589], [8.261, 3.645, 4.878], [6.895, 8.563, 8.925], [6.473, 5.918, 4.932], [2.023, 4.909, 2.519], [1.746, 9.545, 1.018], [6.296, 7.058, 2.453], [4.806, 7.104, 7.302], [2.89, 8.521, 9.629], [1.862, 6.072, 10.928], [10.007, 6.687, 8.593], [3.996, 8.206, 4.931], [9.073, 2.435, 0.311], [10.611, 0.53, 1.049], [4.807, 4.792, 2.879], [3.101, 1.97, 7.071], [8.835, 0.618, 6.006], [1.728, 8.655, 6.687], [0.696, 1.735, 4.813], [4.152, 3.874, 0.404], [6.531, 2.774, 9.685], [10.672, 4.486, 0.803], [7.066, 9.615, 3.432], [8.22, 2.938, 7.476], [4.181, 9.799, 7.836], [9.761, 9.075, 6.447], [4.508, 0.155, 4.828], [4.043, 10.2, 2.007], [1.793, 1.998, 1.684], [4.839, 6.237, 9.961], [1.328, 6.266, 5.727], [5.146, 0.515, 10.231], [3.83, 5.54, 5.438], [10.92, 3.621, 6.666], [2.982, 3.018, 4.212], [7.158, 8.893, 6.086], [8.488, 9.185, 0.508], [1.793, 10.536, 3.887], [2.163, 6.22, 8.291]], "Sn": [[8.523, 9.816, 4.842], [8.667, 4.46, 0.862], [0.778, 7.126, 9.557], [4.902, 6.701, 3.879], [5.515, 5.095, 6.544], [0.614, 6.1, 1.703], [7.24, 1.912, 6.041], [0.5, 0.788, 2.942], [3.234, 3.344, 2.213], [2.922, 7.089, 6.541], [6.959, 10.077, 10.427], [4.878, 8.078, 9.06], [3.467, 10.144, 0.119], [6.499, 4.81, 9.392], [2.037, 9.865, 8.244], [10.17, 3.069, 4.791], [8.491, 2.215, 9.332]]}}, "structure_relaxed_by_dft": {"cubic_cell_side_angstrom": 10.925, "positions_angstrom": {"In": [[4.53, 1.169, 8.326], [6.18, 3.39, 3.631], [5.017, 6.084, 1.073], [5.3, 9.674, 6.069], [8.566, 5.756, 4.279], [3.074, 4.801, 9.632], [2.562, 8.853, 2.901], [8.031, 8.06, 2.189], [8.272, 7.703, 7.482], [2.727, 1.12, 5.173], [10.883, 7.659, 5.209], [0.363, 2.471, 0.156], [9.504, 4.852, 7.645], [5.736, 2.241, 0.558], [1.816, 4.647, 4.616], [5.583, 0.088, 3.039], [9.926, 10.757, 7.741], [10.637, 9.533, 0.354], [1.178, 2.301, 7.84], [8.523, 1.209, 2.153]], "O": [[8.895, 6.002, 2.202], [9.097, 7.955, 4.038], [6.888, 0.458, 1.131], [5.732, 3.267, 5.698], [10.419, 1.622, 8.993], [9.266, 6.323, 6.144], [1.622, 3.308, 9.587], [6.116, 0.67, 7.096], [7.136, 5.706, 7.715], [0.87, 7.516, 3.179], [10.049, 2.378, 2.882], [10.641, 4.849, 4.08], [6.929, 5.416, 0.267], [3.633, 7.144, 2.325], [7.312, 3.256, 1.882], [4.823, 2.057, 2.409], [0.991, 0.289, 7.152], [7.047, 1.403, 4.016], [2.587, 0.373, 9.583], [5.212, 8.95, 10.842], [4.811, 4.239, 8.255], [8.222, 0.17, 9.209], [0.254, 9.253, 9.185], [10.683, 7.445, 0.409], [9.665, 10.634, 3.345], [8.657, 4.351, 9.585], [8.241, 3.633, 4.884], [6.881, 8.552, 8.919], [6.465, 5.91, 4.914], [2.014, 4.888, 2.541], [1.732, 9.529, 1.019], [6.255, 7.097, 2.441], [4.801, 7.101, 7.282], [2.855, 8.508, 9.607], [1.889, 6.069, 10.919], [10.023, 6.688, 8.597], [3.981, 8.192, 4.917], [9.065, 2.433, 0.313], [10.604, 0.534, 1.041], [4.809, 4.79, 2.861], [3.114, 1.98, 7.074], [8.85, 0.632, 5.997], [1.722, 8.641, 6.683], [0.706, 1.742, 4.799], [4.145, 3.855, 0.39], [6.523, 2.755, 9.661], [10.662, 4.491, 0.816], [7.069, 9.611, 3.433], [8.216, 2.944, 7.471], [4.18, 9.799, 7.837], [9.76, 9.067, 6.451], [4.491, 0.133, 4.824], [4.032, 10.198, 2.005], [1.799, 1.993, 1.685], [4.827, 6.231, 9.933], [1.32, 6.246, 5.721], [5.13, 0.52, 10.221], [3.827, 5.521, 5.426], [10.922, 3.617, 6.661], [3.0, 3.002, 4.218], [7.162, 8.883, 6.087], [8.47, 9.176, 0.509], [1.784, 10.517, 3.89], [2.18, 6.21, 8.273]], "Sn": [[8.527, 9.81, 4.841], [8.654, 4.463, 0.864], [0.814, 7.145, 9.547], [4.879, 6.683, 3.864], [5.514, 5.091, 6.532], [0.648, 6.099, 1.695], [7.243, 1.915, 6.034], [0.505, 0.784, 2.933], [3.238, 3.338, 2.216], [2.917, 7.077, 6.518], [6.944, 10.061, 10.416], [4.858, 8.068, 9.044], [3.443, 10.146, 0.121], [6.49, 4.793, 9.377], [2.041, 9.88, 8.221], [10.146, 3.047, 4.79], [8.493, 2.206, 9.323]]}}, "run_times": ["melt and quench on the learned potential PET-MAD-S 1.6, 5 runs (96 to 104 atoms): 7,774 to 12,470 s each on 4 vCPUs (AMD EPYC, Intel Xeon).", "r²SCAN response to a field in our DFT code, 4 runs (101 to 104 atoms): 29 to 35 s each on one H100."]}